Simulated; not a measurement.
{"formula": "V3Sn", "space_group": "Cmcm", "property": "magnetic ordering temperature, exchange couplings and magnons", "method": {"name": "r²SCAN linear response, with a classical Monte Carlo", "program": "The DFT code and UppASD 6.0.2"}, "notes": ["The spins are turned slightly, with all the electrons free to relax, and the energy is mapped on E = −Σ J e·e over pairs of unit vectors, so a positive J favours parallel spins.", "The response is on a k-mesh of 756 points, with 92 empty bands and a smearing of 0.1 eV.", "The model leaves out anisotropy, which can hold a collinear order against a small gain.", "The Curie–Weiss temperature is much rougher than an ordering temperature, and can have the wrong sign where couplings compete.", "A coupling's neighbours are the number of such pairs that an atom of its first site has, on average.", "An element's sites are numbered as they come in the structure.", "The values leave out spin–orbit coupling.", "The remaining notes are on the crystal's structure and ground state.", "A real form can lie above another if it is made at high pressure or temperature. DFT can also misrank two forms, as r²SCAN puts rutile above anatase, and hcp Co above bcc.", "r²SCAN can give a metal moments that are too large, or that the real one lacks, and can choose the wrong order."], "caution": "Some of these results are doubtful; see the notes after them.", "values": {"neel_temperature_K": null, "mean_field_temperature_K": null, "curie_weiss_temperature_K": 133, "model_keeps_the_order": false, "magnon_bandwidth_meV": null, "mean_spins_within_spheres_μB": {"V2": 0.94}, "chief_couplings": [{"pair": "V2–V2", "distance_Å": 2.76, "neighbours": 2, "spins": "opposed", "J_meV": -11.5}, {"pair": "V2–V2", "distance_Å": 2.8, "neighbours": 1, "spins": "opposed", "J_meV": -10.2}, {"pair": "V2–V2", "distance_Å": 3.09, "neighbours": 1, "spins": "opposed", "J_meV": -1.6}, {"pair": "V2–V2", "distance_Å": 3.81, "neighbours": 2, "spins": "parallel", "J_meV": -2.0}, {"pair": "V2–V2", "distance_Å": 3.93, "neighbours": 2, "spins": "parallel", "J_meV": 9.7}, {"pair": "V2–V2", "distance_Å": 4.14, "neighbours": 2, "spins": "parallel", "J_meV": 4.8}, {"pair": "V2–V2", "distance_Å": 4.72, "neighbours": 2, "spins": "opposed", "J_meV": 6.0}, {"pair": "V2–V2", "distance_Å": 4.82, "neighbours": 4, "spins": "opposed", "J_meV": 4.6}, {"pair": "V2–V2", "distance_Å": 5.56, "neighbours": 2, "spins": "parallel", "J_meV": 11.1}, {"pair": "V2–V2", "distance_Å": 5.56, "neighbours": 2, "spins": "parallel", "J_meV": 0.6}]}, "structure": {"cell": {"a": 5.894, "b": 9.433, "c": 4.455}, "sites": [["V", "4c", 0, 0.128, 0.25], ["V", "8g", 0.2377, 0.9139, 0.25], ["Sn", "4c", 0, 0.6633, 0.25]], "relaxed_in": "r²SCAN", "starting_structure": "a measured one from the Crystallography Open Database"}, "ground_state": {"method": "r²SCAN", "program": "dft", "energy_above_hull_meV_per_atom": 33, "magnetic_order": "antiferromagnetic"}, "notes_on_the_results": {"notes": ["With all its spins parallel, the crystal lies 100 meV per spin above this order in r²SCAN, which is far more than in the model. So its spins don't follow the model, and none of these values can be relied on.", "In this calculation it is a metal.", "All of one atom's couplings add up to: V2 +66.1 meV. In such a sum each counts as positive where it favours this order. The model fades them out between 7 and 14 Å, and each sum is of the faded ones, though the chief couplings are given whole. In the model, parallel spins lie 16 meV per spin above this order, with the structure held.", "Cooled in UppASD, the model ends in another collinear order, 16 meV per spin below this order. That gain is 32.9% of the cooled state's energy. In that state the V2–V2 pairs at 4.82 Å that are opposed in this order have a mean cosine of +1.00, and the V2–V2 pairs at 5.56 Å that are parallel in this order have a mean cosine of −1.00.", "In a classical Monte Carlo (UppASD) the cooled state orders at 298 K, against 381 K in mean field. Since that state isn't the collinear order that was calculated, neither of its temperatures is given as a value. Couplings from small turns may not hold so far from the calculated order, so they suggest only that turning some spins would lower it. Moments this small change their size as they turn, which the model leaves out, so the temperatures may be wrong by a factor of two or more.", "The remaining notes are on the crystal's structure and ground state.", "The crystal's relaxation began in space group P6_3/mmc with 8 atoms in the primitive cell, and didn't keep that symmetry.", "The crystal lies 33 meV per atom above another structure of this formula, a measured one (COD 1540204) in space group Pm-3n.", "Against the structure on which the magnetic orders were first compared, the lowest one's relaxation strains the crystal by up to 5.0% and shifts atoms by up to 0.22 Å."]}, "run_times": {"this_property": ["r²SCAN single point (8 atoms, 120 k-points, spin-polarised, light settings): 28 s on 4 vCPUs (AMD EPYC).", "r²SCAN single point with exchange couplings (8 atoms, 756 k-points, spin-polarised): 97 min on 16 vCPUs (AMD EPYC).", "UppASD, classical Heisenberg Monte Carlo temperature scan with the model's ground state (4 spins and 736 couplings per cell, supercells of some thousands of spins): 1.7 min on 16 vCPUs (Intel Xeon).", "Together these used 26 vCPU-hours."]}}